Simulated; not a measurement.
{"formula": "AgGaCl4", "space_group": "I-4", "property": "Bader charges", "method": {"name": "r²SCAN+rVV10, with Bader's analysis of the density", "program": "our DFT code", "known_error": "In our tests on over 100 crystals, our DFT code's and VASP's mean charges of an element differed by 0.01 e in the median, and by about 0.3 e at most, in perchlorates, where our DFT code's match a calculation with all the electrons."}, "notes": ["A Bader charge is not an oxidation state: in a salt it's usually smaller, and in an alloy it also counts how the atoms share the space.", "Our own script averages the atoms' charges, and gives any maximum of the density on a bond between two like atoms of a non-metal or metalloid to those atoms.", "The remaining notes are on the crystal's structure and ground state.", "r²SCAN+rVV10 puts Cu's and Ag's filled d levels too high, so such a compound's gap is typically 1 to 2 eV too narrow, and can close."], "values": {"mean_charges_e": {"Ag": 0.6, "Ga": 1.64, "Cl": -0.56}, "mean_basin_volumes_Å3": {"Ag": 23.6, "Ga": 10.8, "Cl": 31.5}}, "structure": {"cell": {"a": 5.564, "c": 10.364}, "sites": [["Ag", "2a", 0, 0, 0], ["Ga", "2c", 0, 0.5, 0.25], ["Cl", "8g", 0.2029, 0.2447, 0.368]], "relaxed_in": "r²SCAN+rVV10", "starting_structure": "a calculated one, made by putting other elements into a structure from the Materials Project or the Crystallography Open Database and relaxing it with the learned potential PET-OMat"}, "ground_state": {"method": "r²SCAN+rVV10", "program": "our DFT code", "energy_above_hull_meV_per_atom": 17, "magnetic_order": "none"}, "notes_on_the_results": {"notes": ["The remaining notes are on the crystal's structure and ground state.", "The crystal lies 17 meV per atom above another structure of this formula, one built by analogy with a form of LiGaCl₄, in space group P2_1/c."]}, "run_times": {"this_property": ["Our DFT code, r²SCAN+rVV10 single point with Bader charges (6 atoms, 245 k-points): 22 s on 4 vCPUs (Intel Xeon)."]}}